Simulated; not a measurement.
{"formula": "Ba2Rh3InSn4", "space_group": "P-4m2", "property": "optical response and colour of a metal", "method": {"name": "r²SCAN", "program": "our DFT code", "known_error": "In our tests on 21 metals, its reflectance near 633 nm missed the measured one by 4 percentage points in the median, but by 19 to 28 in copper, TiN and AuAl₂, and in an earlier test by 38 in VN."}, "notes": ["The spectrum is that of independent particles, without local fields or spin–orbit coupling. The free electrons' damping isn't calculated, but taken as 0.1 eV. The transitions between bands are smeared by 0.1 eV, and their lifetimes, which would smooth peaks and dips, are left out.", "A reflectance is a flat surface's at normal incidence, and the colour is that of its mirror reflection in daylight. They and ε are means over polarisations. The film is free-standing and has that mean ε, and the sunlight is AM1.5G. The sphere is far smaller than the wavelength, and a value for a range is a mean over photon energy. The dip is the lowest clear local minimum from 390 to 750 nm, and its place is only rough.", "The lowest plasmon is taken as the first energy at which ε₁ rises through zero with an ε₂ under 2, or under 5 if that zero is sharp. The strongest peak of energy loss can lie far higher. Over 8 eV ε₁ often grazes zero, so the plasmon can be many eV wide, and another zero could have counted. Its energy hasn't been tested against measurement."], "structure": {"cell": {"a": 4.686, "c": 11.242}, "sites": [["Ba", "2g", 0, 0.5, 0.2543], ["Rh", "1a", 0, 0, 0], ["Rh", "2g", 0, 0.5, 0.6174], ["In", "1b", 0.5, 0.5, 0], ["Sn", "1c", 0.5, 0.5, 0.5], ["Sn", "1d", 0, 0, 0.5], ["Sn", "2g", 0, 0.5, 0.8561]], "relaxed_in": "r²SCAN", "starting_structure": "a calculated one from the Alexandria database"}, "values": {"unscreened_plasma_energy_of_free_electrons_eV": 3.73, "least_unscreened_plasma_energy_over_polarisations_eV": 2.35, "polarisation_of_plasmon_and_onset": "across c", "lowest_plasmon_eV": 11.4, "interband_onset_eV": null, "reflectance_percent": {"450 nm": 40, "550 nm": 52, "633 nm": 58, "650 nm": 57}, "permittivity_at_633_nm": {"ε1": -5.8, "ε2": 16}, "dip_in_reflectance": {"wavelength_nm": 700, "reflectance_percent": 55}, "interband_ε2": {"0.5 eV": 68, "0.75 eV": 37, "1 eV": 30, "1.25 eV": 23, "1.5 eV": 15, "2 eV": 15, "3 eV": 7.5, "5 eV": 7.1}, "plasmonic_quality_−ε1/ε2_at_633_nm": 0.36, "colour_CIELAB": {"L*": 78, "a*": 4, "b*": 14, "C*": 14}, "sunlight_absorbed_by_an_opaque_piece_percent": 42, "daylight_through_a_10_nm_film_percent": 39, "width_of_hyperbolic_range_eV": 0.0, "absorption_of_a_small_sphere_in_water_um2_per_um3": {"400 to 700 nm": 26, "700 to 1350 nm": 7.0}, "mean_interband_ε2_from_800_to_2500_nm": 31}, "ground_state": {"method": "r²SCAN", "program": "our DFT code", "energy_above_hull_meV_per_atom": 96, "magnetic_order": "none"}, "repeats": [{"of": "a metal's optical spectrum", "report": ["Where the record gives no value, any figure that this repeat has for it isn't a value either.", "Optical spectrum by independent particles, in VASP with r²SCAN, on the structure that r²SCAN relaxed in our DFT code, without local fields or spin–orbit coupling. It takes from our DFT code what the highest bands add to ε₁. The free electrons' damping isn't calculated, but taken as 0.1 eV. VASP smears the transitions by 0.25 eV, against 0.1 in our DFT code, so more of the lowest ones' absorption can show at 0.5 eV.", "The free electrons' plasma energy is 3.66 eV (4.2 across c and 2.3 along c). The plasmon is given for light polarised across c, where the crystal conducts best. That polarisation's ε₁ first rises through zero at 2.98 eV, but with an ε₂ of 7.4 that is too damped to count as a plasmon. The lowest zero that is sharp, or has little loss, is the plasmon at 11.42 eV.", "The transitions between bands give a mean ε₂ of 78 at 0.5 eV, 30 at 1 eV, 13 at 2 eV, 7.7 at 3 eV and 7.1 at 5 eV. For light polarised across c, their ε₂ is already over 1 at 0.3 eV, the lowest energy that is looked at, so no onset is given. A clear window, in which it stays under 1 just above the plasmon, is looked for only where the plasmon lies under 5 eV.", "At 633 nm (1.96 eV) the mean ε is −5.1 + 14i, so that −ε₁/ε₂ is 0.37, and a flat surface reflects 57%, as a mean over polarisations.", "It reflects 40% at 450 nm, 51% at 550 nm and 57% at 650 nm. In daylight that is a lightness L* of 77, with a* = 2 (red is positive and green negative) and b* = 12 (yellow is positive and blue negative), for a chroma of 12.", "An opaque piece absorbs 42% of sunlight (AM1.5G), and a free film 10 nm thick, with its ε averaged over directions, would pass 38% of daylight.", "A sphere of it in water, far smaller than the wavelength, has a cross-section for absorption, in μm² for each μm³, of 26 from 400 to 700 nm and 6.8 from 700 to 1350 nm, as means over photon energy. It has no strong, clear peak between 0.5 and 5 eV, but rises to 54 by 5 eV. The sphere's plasmon needs ε₁ near −3.5 and a small ε₂.", "From 800 to 2500 nm the transitions between bands give a mean ε₂ of 34. Within that range their ε₂ is 78 at 0.5 eV, 42 at 0.75 eV, 30 at 1 eV, 23 at 1.25 eV and 17 at 1.5 eV.", "From 3.78 eV to 4.28 eV, ε₁ is negative for one polarisation and positive for another, and that is the widest of several such stretches. But to count as hyperbolic it has to be larger in size than ε₂ in both, and no such range is 0.05 eV wide. Within that stretch it comes nearest at 4.08 eV, where ε is 0.85 + 7.9i across c and −0.32 + 7.4i along c.", "These values are from the mean of the spectra on several k-meshes, whose plasma energies are 3.6, 3.7 and 3.7 eV."]}], "notes_on_the_results": {"notes": ["The free electrons' plasma energy is 3.73 eV (4.3 across c and 2.4 along c). The plasmon is given for light polarised across c, where the crystal conducts best. That polarisation's ε₁ first rises through zero at 2.98 eV, but with an ε₂ of 7.2 that is too damped to count as a plasmon. The lowest zero that is sharp, or has little loss, is the plasmon at 11.40 eV.", "For light polarised across c, the ε₂ of the transitions between bands is already over 1 at 0.3 eV, the lowest energy that is looked at, so no onset is given. A clear window, in which it stays under 1 just above the plasmon, is looked for only where the plasmon lies under 5 eV.", "The absorption of a small sphere of it in water has no strong, clear peak between 0.5 and 5 eV, but rises to 53 μm² per μm³ by 5 eV. The sphere's plasmon needs ε₁ near −3.5 and a small ε₂.", "From 3.65 eV to 4.28 eV, ε₁ is negative for one polarisation and positive for another, and that is the widest of several such stretches. But to count as hyperbolic it has to be larger in size than ε₂ in both, and no such range is 0.05 eV wide. Within that stretch it comes nearest at 4.09 eV, where ε is 0.72 + 8.0i across c and −0.66 + 7.4i along c."]}, "run_times": {"this_property": ["Our DFT code, r²SCAN single point with independent-particle optics (10 atoms, 256 k-points, 128-point k-mesh for the optics, 168 bands, k·p interpolation between the k-points): 2.6 min on 4 vCPUs (Intel Xeon)."]}}